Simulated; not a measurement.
{"formula": "ZrTiNi4", "space_group": "F-43m", "property": "plasma frequency and Fermi velocity", "method": {"name": "r²SCAN", "program": "The DFT code and BoltzTraP2 26.3.1", "known_error": "In our tests on 28 metals, its plasma frequencies missed the measured ones by 13% in the median and were mostly too high, most of all in the magnets Fe and FeSn, at 1.7 and 2.6 times the measured."}, "notes": ["BoltzTraP2 interpolated the bands from 220 irreducible k-points. The sums over the Fermi surface are at 300 K, without spin–orbit coupling. The plasma frequency is Drude's, unscreened. All electrons are taken to have one mean free path λ, which isn't calculated. Correlations that make electrons heavier are left out."], "values": {"plasma_frequency_eV": 3.02, "rms_fermi_velocity_1e5_m_per_s": 2.08, "resistivity_times_mean_free_path_1e-16_ohm_m2": 11.8}, "structure": {"cell": {"a": 6.784}, "sites": [["Zr", "4a", 0, 0, 0], ["Ti", "4c", 0.25, 0.25, 0.25], ["Ni", "16e", 0.6243, 0.6243, 0.6243]], "relaxed_in": "r²SCAN", "starting_structure": "a calculated one from the Alexandria database"}, "ground_state": {"method": "r²SCAN", "program": "dft", "energy_above_hull_meV_per_atom": 94, "magnetic_order": "none"}, "notes_on_the_results": {"notes": ["On their own k-mesh, these sums have 1.05 states per eV and atom at the Fermi level."]}, "run_times": {"this_property": ["r²SCAN single point with band energies, 5 runs (6 atoms, 8×8×8 k-mesh): from 13 s (bands at 45 k-points) to 48 s (bands at 320 k-points) on 4 vCPUs (Intel Xeon), summing to 2.5 min.", "BoltzTraP2, band interpolation and Boltzmann transport, 3 runs (6 atoms, 7 bands): from 5 s (45 irreducible k-points) to 7 s (220 irreducible k-points) on 4 vCPUs (AMD EPYC), summing to 17 s.", "Together these used 11 vCPU-minutes."]}}